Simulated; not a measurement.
{"formula": "CdGeP2", "space_group": "I-42d", "property": "the electronic permittivity and Born charges in a chosen functional, on the same structure", "method": {"name": "the electrons' response, starting from the crystal as relaxed in r²SCAN", "program": "our DFT code", "settings": {"functional": "pbesol"}, "run_in": "PBEsol", "as_run": ["Our DFT code calculated the response to a field by perturbation theory in PBEsol, on the structure from r²SCAN."], "by_quantity": ["birefringence: PBEsol, on the structure from r²SCAN, of the electrons alone, at long wavelengths; in size", "electronic permittivity: PBEsol, on the structure from r²SCAN", "refractive index: PBEsol, on the structure from r²SCAN, of the electrons alone, at long wavelengths"], "in_general": "Perturbation theory in the chosen functional, with no U, gives the electrons' response to a uniform field, with local fields and exchange and correlation. The structure and magnetic order stay the ground state's, so a difference between functionals is the electrons' alone. Against about 20 crystals' measurements, the mean permittivity in PBEsol was typically 10% high, in r²SCAN 4% high and in HSE06 2% off, more at narrow gaps. Our DFT code, or in a repeat VASP, gives the permittivity and the Born charges, and our own scripts impose the crystal's symmetry and the charges' sum rule, and take square roots for the indices."}, "notes": ["Our DFT code calculated the response to a field by perturbation theory in PBEsol, on the structure from r²SCAN."], "values": {"electronic_permittivity_in_PBEsol": 12.95, "refractive_index_in_PBEsol": 3.598, "birefringence_in_PBEsol": 0.044}, "structure": {"cell": {"a": 5.76, "c": 10.828}, "sites": [["Cd", "4a", 0, 0, 0], ["Ge", "4b", 0, 0, 0.5], ["P", "8d", 0.2834, 0.25, 0.125]], "relaxed_in": "r²SCAN", "starting_structure": "a measured one from the Crystallography Open Database"}, "notes_on_the_results": {"notes": ["Electronic permittivity ε∞, with the ions held: 12.84 in the plane of a and b and 13.16 along c, with a mean of 12.95. Well below the gap and above the vibrations, the mean gives a refractive index of 3.598, and the birefringence is 0.044, with the higher index for a field along c.", "Born charges in e, as means over directions: Cd +1.98 (principal values +1.70, +2.13 and +2.13), Ge +2.26, P −2.12 (principal values −2.34, −2.09 and −1.93)."]}, "run_times": {"this_calculation": ["Our DFT code, PBEsol single point (8 atoms, 147 k-points): 4 s on 4 vCPUs (AMD EPYC).", "Our DFT code, PBEsol DFPT permittivity and Born charges with their ground state (8 atoms, 147 k-points, 256-point k-mesh for the field's response in a reduced basis): 3.5 min on 4 vCPUs (Intel Xeon).", "Our DFT code, PBEsol DFPT permittivity and Born charges with their ground state (8 atoms, 600 k-points, 4,752-point non-uniform k-mesh for the field's response in a reduced basis): 8.1 min on 32 vCPUs (AMD EPYC).", "Together these used 4.6 vCPU-hours."]}}